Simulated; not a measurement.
{"formula": "Ba3Ca2Sb4", "space_group": "C2/m", "property": "band gap", "method": {"name": "HSE06, without phonons or spin–orbit coupling, but for the values that name the coupling", "program": "dft", "known_error": "In our tests on 27 semiconductors to which it gave under 1 eV, HSE06 missed the measured gap by 0.2 eV on average."}, "notes": ["The change that spin–orbit coupling makes to the gap is from HSE06 made self-consistent with it.", "In our tests on 16 gaps under 4 eV, HSE06 with the coupling was 0.2 eV narrower than measured on average, and it can be 1 eV narrower in an ionic crystal.", "Coordinates of k are in the reciprocal axes of the conventional cell."], "caution": "Some of these results are doubtful; see the notes after them.", "values": {"band_gap_eV": 0.15, "gap_type": "indirect", "valence_top_at": "zone-boundary point k = (1, 0, −0.5)", "conduction_bottom_at": "zone-boundary point k = (0, 0, 0.5)", "least_direct_gap_eV": 0.22, "least_direct_gap_at": "zone-boundary point k = (1, 0, −0.5)", "band_gap_with_spin_orbit_eV": 0.09, "least_direct_gap_with_spin_orbit_eV": 0.16}, "structure": {"cell": {"a": 18.138, "b": 5.242, "c": 7.673, "beta": 109.14}, "sites": [["Ba", "2a", 0, 0, 0], ["Ba", "4i", 0.1378, 0, 0.5683], ["Ca", "4i", 0.3298, 0, -0.0023], ["Sb", "4i", 0.2133, 0, 0.2121], ["Sb", "4i", 0.4982, 0, 0.3127]], "relaxed_in": "r²SCAN+rVV10", "starting_structure": "a calculated one from the Alexandria database"}, "ground_state": {"method": "r²SCAN+rVV10", "program": "dft", "energy_above_hull_meV_per_atom": 69, "band_gap_eV": 0.0, "band_gap_with_spin_orbit_eV": 0.0, "magnetic_order": "none"}, "notes_on_the_results": {"notes": ["In so narrow a gap the coupling may have inverted the bands, which this calculation doesn't check.", "The remaining notes are on the crystal's structure and ground state.", "The ground state's bands, in r²SCAN+rVV10, touch or overlap only slightly, and that functional can close a real gap."]}, "run_times": {"this_property": ["HSE06 single point with band energies, 11 runs (9 atoms): from 11 s (15 k-points, bands at 5 k-points) to 31 s (48 k-points, bands at 5 k-points) on 16 vCPUs, summing to 3.1 min.", "HSE06+SOC single point with band energies, 4 runs (9 atoms, 30 k-points): from 93 s (bands at 3 k-points) to 2.1 min (bands at 7 k-points) on 32 vCPUs (Intel Xeon), summing to 7.5 min.", "Together these used 4.8 vCPU-hours."]}}